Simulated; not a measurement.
{"formula": "KNiVO4·H2O", "space_group": "Pmn2_1", "property": "orbital make-up of the electronic states", "method": {"name": "r²SCAN+U (U = 2.4 eV on Ni and 1 eV on V), with Löwdin's projections of the states", "program": "our DFT code", "known_error": "In our tests on eleven compounds of Cr to Ni, VASP's U, which acts on other orbitals than our DFT code's, gave the d states 1 to 9 points more of the valence edge, in one made the lowest empty state another band's, and moved the d states' centre up by up to 0.4 eV and the anion's p down by up to 0.6 in the five where those were compared, while another choice of orbitals often changes a share by 10 to 60% of itself."}, "notes": ["Our DFT code projects the states on free atoms' orbitals, made orthogonal by Löwdin's method, and our own script averages over energy, so counts and shares are approximate.", "A shell's centre is the mean energy of the middle 80% of its filled states, over all its element's atoms, and its marks are the means around their 10% and 90% points. Its count includes its share of the bonds, so a formally empty shell has one too.", "What a shell has below the lowest energy that is counted, as in the 2s bands of N, O and F, is left out, so its count can be short.", "Energies are from the valence-band top, and states are counted down to −12 eV, or −17 for K 3p. A shell may have gaps between its marks, so its centre is a mean and needn't be a level. Weight in a distant band can pull a mark far out, and the centre too.", "The U lowers the filled states of the shell that it acts on and raises the empty ones, so these figures depend on its size.", "The shares of the highest filled and the lowest empty state are means over any states that are degenerate with them. Those within 0.3 eV can differ, since a flatter band nearby can outweigh that state.", "The rest of the states lies in shells that aren't named, such as most elements' outer s, or in no orbital, as between the atoms. Most metals' empty p shells aren't projected on, so their neighbours' counts and shares take in part of that weight.", "The remaining notes are on the crystal's structure and ground state.", "In our tests on oxides of divalent Mn or Ni, the gap in r²SCAN with a U was mostly too narrow, by up to 1.8 eV.", "r²SCAN+U can choose the wrong magnetic order, or give one to a crystal that really has none."], "values": {"filled_shells": {"K 3p": {"electrons_per_atom": 6.0, "centre_eV": -11.74, "lower_mark_eV": -11.8, "upper_mark_eV": -11.6}, "Ni 3d": {"electrons_per_atom": 8.2, "centre_eV": -2.47, "lower_mark_eV": -4.9, "upper_mark_eV": -0.7}, "V 3d": {"electrons_per_atom": 3.0, "centre_eV": -3.18, "lower_mark_eV": -4.6, "upper_mark_eV": -1.8}, "O 2p": {"electrons_per_atom": 5.0, "centre_eV": -2.66, "lower_mark_eV": -5.8, "upper_mark_eV": -0.7}, "H 1s": {"electrons_per_atom": 0.4, "centre_eV": -7.43, "lower_mark_eV": -8.0, "upper_mark_eV": -4.5}}, "shares_within_0.3_eV_of_the_valence_band_top_percent": {"O 2p": 69, "Ni 3d": 28, "V 3d": 1, "the rest": 2}, "shares_within_0.3_eV_of_the_conduction_band_bottom_percent": {"V 3d": 57, "Ni 3d": 19, "O 2p": 18, "the rest": 5}, "shares_of_the_highest_filled_state_percent": {"O 2p": 76, "Ni 3d": 22, "the rest": 1}, "shares_of_the_lowest_empty_state_percent": {"V 3d": 64, "O 2p": 17, "Ni 3d": 10, "H 1s": 1, "the rest": 7}}, "structure": {"cell": {"a": 5.758, "b": 8.349, "c": 4.76}, "sites": [["K", "2a", 0, 0.0575, 0], ["Ni", "2a", 0, 0.4893, 0.1456], ["V", "2a", 0, 0.713, 0.5653], ["O", "2a", 0, 0.3013, 0.4384], ["O", "2a", 0, 0.6919, 0.9178], ["O", "2a", 0, 0.9099, 0.4979], ["O", "4b", 0.2425, 0.6179, 0.4176], ["H", "4b", 0.1333, 0.319, 0.563]], "relaxed_in": "r²SCAN+U (U = 2.4 eV on Ni and 1 eV on V)", "starting_structure": "a calculated one from the Open Quantum Materials Database"}, "ground_state": {"method": "r²SCAN+U", "program": "our DFT code", "energy_above_hull_meV_per_atom": 13, "magnetic_order": "antiferromagnetic"}, "notes_on_the_results": {"notes": ["The highest energy at which K 3p holds most of the states is −11.61 eV, and the next band begins 3.55 eV above that."]}, "run_times": {"this_property": ["Our DFT code, r²SCAN+U single point with density of states (20 atoms, 90 k-points, 840-point k-mesh for the density of states, spin-polarised): 2.0 min on 16 vCPUs (AMD EPYC)."]}}